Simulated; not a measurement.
{"formula": "Ca3Ti2O7", "space_group": "Imm2", "property": "large polarons", "method": {"name": "r²SCAN, by Fröhlich's model and Feynman's solution of it, from the band masses, the Born charges and the vibrations at Γ", "program": "dft", "known_error": "In our tests on six simple semiconductors and halides, the electrons' coupling lay within 20% of the value that follows from measurements in five (listed by Devreese, arXiv:cond-mat/0004497) and was half of it in CuCl (whose measured phonon we took from memory), and holes, edges of d or f bands and compounds of Pb, Bi or Po weren't tested."}, "notes": ["Masses are in electron masses, at the polar phonons' energy from each band edge, and α is the Fröhlich coupling. The model leaves out short-range forces, which can trap a carrier whatever its α.", "Here k is in the reciprocal vectors of the cell that is given.", "The remaining notes are on the crystal's structure and ground state.", "The gap in r²SCAN is typically 20 to 30% too narrow, by our tests."], "structure": {"cell": {"a": 3.84, "b": 19.425, "c": 3.882}, "sites": [["Ca", "2a", 0, 0, 0], ["Ca", "4d", 0, 0.1851, 0.0416], ["Ti", "4d", 0, 0.3991, 0.0499], ["O", "2b", 0, 0.5, 0.0966], ["O", "4d", 0, 0.0986, 0.5791], ["O", "4d", 0, 0.3004, 0.0902], ["O", "4d", 0, 0.4007, 0.5739]], "relaxed_in": "r²SCAN", "starting_structure": "a calculated one from the Alexandria database"}, "values": {"electron_frohlich_coupling": 3.07, "electron_polaron_binding_meV": 250, "electron_polaron_mass_m_e": 2.7, "hole_frohlich_coupling": 3.34, "hole_polaron_binding_meV": 271, "hole_polaron_mass_m_e": 4.2, "mean_longitudinal_polar_phonon_meV": 77}, "ground_state": {"method": "r²SCAN", "program": "dft", "energy_above_hull_meV_per_atom": 45, "magnetic_order": "none"}, "notes_on_the_results": {"notes": ["ε∞ is 4.81 and ε₀ is 76.0, and 1/ε∞ − 1/ε₀, as a mean over directions, is 0.193. The longitudinal polar modes that screen most lie between 57 and 102 meV.", "Electrons, at the zone-boundary point k = (0, 1, 0): the conductivity mass is 0.97, and α uses ⟨√m⟩² = 1.4, over 2 bands. Summed over the polar modes, α is 3.07, and with a mean phonon of 78 meV the length √(ħ/2mω) is 5.8 Å. That is only a few atomic spacings, so the model's values are rough, and the carrier may well trap itself and hop. The polaron is bound by 250 meV, and its mass is 2.7. With the band's anisotropy, the coupling adds to the polaron's mass, to first order, as α = 4.38 would in a round band. The bands' mixing, which is left out, would make the polaron heavier. By direction and band, the masses run from about 0.52 to 63 or more, so one mass stands for them only roughly.", "Holes, at the zone-boundary point k = (0.5, 0, 0.5): the conductivity mass is 1.8, and α uses ⟨√m⟩² = 1.6. Summed over the polar modes, α is 3.34, and with a mean phonon of 77 meV the length √(ħ/2mω) is 5.5 Å. The polaron is bound by 271 meV, and its mass is 4.2. With the band's anisotropy, the coupling adds to the polaron's mass, to first order, as α = 3.76 would in a round band. By direction and band, the masses run from about 0.95 to 3.9 or more, so one mass stands for them only roughly. So heavy a carrier, with so short a length, may really be a small polaron, which this model doesn't describe.", "Each band within 0.12 eV of an edge is calculated out to 0.4 Å⁻¹ from it, and interpolated smoothly between the calculated directions. The conductivity mass is from the carriers' mean squared speed in those bands, by Boltzmann's weights. Their kT is set to two fifths of the phonons' energy, so that a parabolic band's current would be carried at that energy.", "For the coupling and the range of masses, a band is taken as a parabola in each direction, which understates α and the polaron's mass where it flattens further out. Where it doesn't reach the phonons' energy, the parabola is fitted where it comes nearest to that, and is rough. In the coupling, a split-off band counts by its Boltzmann factor at 300 K, or is left out if it's over 0.04 eV away and flat in some direction. A polaron's mass is the conductivity mass times the factor that Feynman's whole solution gives for the ellipsoid that best fits its band.", "The remaining notes are on the crystal's structure and ground state.", "Another structure of this formula, one from the Materials Project in space group Cmc2_1, lies 35 meV per atom below the crystal."]}, "run_times": {"this_property": ["r²SCAN DFPT Γ-point phonons, permittivity and Born charges with their ground state (12 atoms, 60 k-points, further k-points of its own for the field's response): 32 s on 16 vCPUs (Intel Xeon).", "r²SCAN DFPT Γ-point phonons with their ground state (12 atoms, 240 k-points): 40 s on 16 vCPUs (Intel Xeon).", "r²SCAN single point with band energies, 3 runs (12 atoms, 60 k-points): from 11 s (bands at 14 k-points) to 43 s (bands at 105 k-points) on 4 vCPUs (Intel Xeon), summing to 84 s.", "r²SCAN single point with band energies (12 atoms, 60 k-points, bands at 169 k-points): 18 s on 4 vCPUs (Intel Xeon).", "Together these used 26 vCPU-minutes."]}}